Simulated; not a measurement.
{"formula": "Ca2ErRuO6", "space_group": "P2_1/c", "property": "electric field gradients and quadrupole couplings", "method": {"name": "r²SCAN", "program": "our DFT code", "known_error": "In our tests on 74 crystals, none a known magnet or with a U, 83 quadrupole couplings lay typically 10% from the measured ones, but small ones can be far off, and in four salts with nearly degenerate d orbitals Fe's Mössbauer splittings were mostly 1.6 to 3 times too large."}, "notes": ["The gradients are for atoms at rest. Vzz is the tensor's principal value of largest size. A coupling is the size of eQVzz/h, for the isotope's tabulated quadrupole moment Q (Stone, IAEA, INDC(NDS)-0833, 2021). A site's number counts its element's sites in the structure's order.", "The gradients are those of the magnetic state, whose order, uneven filling of the orbitals or slight distortion can give a site a gradient or an asymmetry that the structure's symmetry forbids. Where it makes a site's atoms differ, the largest is given. An NQR line leaves out the hyperfine field of that order, which would split it.", "Any hyperfine field from the 4f moments of Er is left out.", "The remaining notes are on the crystal's structure and ground state.", "Er is calculated as trivalent, with its 4f electrons held in the core, so their moment and levels are left out. Its PAW file is pslibrary's, regenerated with an added f projector that was set by agreement with VASP.", "r²SCAN can choose the wrong magnetic order, or give one to a crystal that really has none."], "caution": "Some of these results are doubtful; see the notes after them.", "structure": {"cell": {"a": 5.522, "b": 5.736, "c": 9.628, "beta": 124.53}, "sites": [["Ca", "4e", 0.2652, 0.0566, 0.749], ["Er", "2a", 0, 0, 0], ["Ru", "2d", 0.5, 0, 0.5], ["O", "4e", 0.1601, 0.041, 0.2667], ["O", "4e", 0.2675, 0.6871, 0.0531], ["O", "4e", 0.3786, 0.2166, 0.0598]], "relaxed_in": "r²SCAN", "starting_structure": "a calculated one from the Alexandria database"}, "values": {"sites": {"Ca": {"Vzz_1e21_V_per_m2": -2.52, "asymmetry": 0.48, "isotope": "43Ca", "quadrupole_coupling_size_MHz": 2.49, "highest_NQR_line_MHz": 0.52}, "Er": {"Vzz_1e21_V_per_m2": null}, "Ru": {"Vzz_1e21_V_per_m2": -1.24, "asymmetry": 0.8, "isotope": "101Ru", "quadrupole_coupling_size_MHz": 13.7, "highest_NQR_line_MHz": 3.76}, "O1": {"Vzz_1e21_V_per_m2": 6.22, "asymmetry": 0.15, "Vzz_axis": "towards a neighbouring Ru", "isotope": "17O", "quadrupole_coupling_size_MHz": 3.85, "highest_NQR_line_MHz": 1.15}, "O2": {"Vzz_1e21_V_per_m2": 5.52, "asymmetry": 0.4, "Vzz_axis": "towards a neighbouring Ru", "isotope": "17O", "quadrupole_coupling_size_MHz": 3.42, "highest_NQR_line_MHz": 0.996}, "O3": {"Vzz_1e21_V_per_m2": 6.01, "asymmetry": 0.42, "Vzz_axis": "towards a neighbouring Ru", "isotope": "17O", "quadrupole_coupling_size_MHz": 3.72, "highest_NQR_line_MHz": 1.08}}}, "ground_state": {"method": "r²SCAN", "program": "our DFT code", "energy_above_hull_meV_per_atom": 0, "magnetic_order_without_4f_moments": "antiferromagnetic"}, "notes_on_the_results": {"notes": ["In 10²¹ V/m², Vzz comes out as +4.7 (asymmetry 0.91) at Er. That isn't given as a value, since the 4f electrons are frozen as a round shell, which leaves out their own gradient.", "By Löwdin's projections, O1's p orbital along the axis of Vzz holds 1.55 electrons, and the two across it 1.71 each on average; O2's p orbital along the axis of Vzz holds 1.56 electrons, and the two across it 1.71 each on average; O3's p orbital along the axis of Vzz holds 1.55 electrons, and the two across it 1.71 each on average. These counts move charge from anions to cations, so they compare only between sites with like neighbours, and to about 0.03 electron. In our tests an imbalance of under 0.2 electron followed the gradient poorly.", "Where the asymmetry is near 1, Vzz's sign and axis say little.", "The remaining notes are on the crystal's structure and ground state.", "Learned potentials relaxed some other structures of this formula and put them higher, and DFT didn't calculate them, so one may still be lower.", "Without a U, the gap in r²SCAN of a compound with moments on an open d shell can be several times too narrow.", "The ground state leaves out spin–orbit coupling, which is strong on Ru, and can change or remove the moments, and with them the order and any gap."]}, "run_times": {"this_property": ["Our DFT code, r²SCAN single point with electric field gradients (20 atoms, 150 k-points, spin-polarised): 23 s on 16 vCPUs (AMD EPYC).", "Our DFT code, r²SCAN single point (20 atoms, 150 k-points, spin-polarised): 30 s on 16 vCPUs (AMD EPYC).", "Together these used 14 vCPU-minutes."]}}